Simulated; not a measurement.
{"formula": "PbNiIO6", "space_group": "P312", "property": "a calculation that gave no result", "of": {"calculation": "magnetocrystalline anisotropy", "settings": {"functional": "r2SCAN", "self-consistent": false}}, "method": {"name": "magnetocrystalline anisotropy, for the crystal as relaxed in r²SCAN", "program": "dft"}, "notes": ["The remaining notes are on the crystal's structure and ground state.", "r²SCAN can choose the wrong magnetic order, or give one to a crystal that really has none."], "caution": "The crystal's structure or ground state is in some doubt; see the notes after the results.", "structure": {"cell": {"a": 5.096, "c": 5.434}, "sites": [["Pb", "1a", 0, 0, 0], ["Ni", "1d", "1/3", "2/3", 0.5], ["I", "1f", "2/3", "1/3", 0.5], ["O", "6l", 0.3814, 0.0087, 0.6968]], "relaxed_in": "r²SCAN", "starting_structure": "a calculated one from the Alexandria database"}, "ground_state": {"method": "r²SCAN", "program": "dft", "energy_above_hull_meV_per_atom": 0, "magnetic_order": "ferromagnetic"}, "notes_on_the_results": {"notes": ["The anisotropy is not settled, since second variation couldn't be solved, and self-consistent runs alone aren't made for an order of so low a symmetry. The finest k-mesh has 135 points, with a smearing of 0.05 eV.", "The remaining notes are on the crystal's structure and ground state.", "A distortion to a lower symmetry strains the crystal by up to 2.2% and shifts atoms by up to 0.08 Å, which is averaged out in the structure that is given.", "Without a U, the gap in r²SCAN of a compound with moments on an open d shell can be several times too narrow."]}, "run_times": {"this_calculation": ["r²SCAN single point with force-theorem magnetic anisotropy, stopped by an error (9 atoms, 135 k-points, spin-polarised): 55 s on 16 vCPUs (Intel Xeon).", "r²SCAN single point (9 atoms, 135 k-points, spin-polarised): 80 s on 4 vCPUs (Intel Xeon).", "pymatgen, Ewald sums of magnetic dipoles: 1 s on 4 vCPUs (AMD EPYC).", "Together these used 20 vCPU-minutes."]}}